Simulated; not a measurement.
{"formula": "Ba2TiS4", "space_group": "P2_1/m", "property": "point defect", "of": {"defect": "Nb on Ti's site"}, "method": {"name": "r²SCAN+rVV10 supercell at one k-point, searched from several starting structures in PBEsol, corrected for its size, and set against HSE06's band edges", "program": "VASP 6.6.1, with our DFT code for the band edges and the permittivity, our DFT code for the search for higher spins, and pydefect 0.10.1 for the correction"}, "notes": ["Charges from +1 to −1 were calculated, in a supercell of 56 atoms whose images lie 11.5 Å apart. There, at one mean-value k-point, away from Γ, VASP relaxed ten defect structures with PBEsol, and then, with r²SCAN+rVV10, the best at each charge that the defect held. A relaxation stops, often at its first step in the second functional, once it is predicted to gain under 4 meV more in the first or 8 meV in the second, and that gain is counted. One that runs out of steps may have up to 50 meV left. The size correction (after Kumagai and Oba) uses a static permittivity of 9.8 to 15.8 by axis.", "The remaining notes are on the crystal's structure and ground state.", "The gap in r²SCAN+rVV10 is typically 20 to 30% too narrow, by our tests."], "caution": "Some of these results are doubtful; see the notes after them.", "values": {"host_band_gap_eV": 3.3, "stable_charges": [1, 0, -1], "further_charges_may_be_stable": true, "transition_levels": [{"charges": "+1/0", "above_valence_band_eV": 2.46, "below_conduction_band_eV": 0.84}, {"charges": "0/-1", "above_valence_band_eV": 3.06, "below_conduction_band_eV": 0.24}], "formation_energy_with_fermi_level_at_valence_band_top_eV": {"+1": -1.31, "0": 1.15, "-1": 4.22}, "formation_energy_with_fermi_level_in_mid_gap_eV": 0.34, "growth_for_these_energies": {"favours_the_defect": "most", "chemical_potentials_from_elements_at_0_K_eV": {"Nb": -2.63, "Ti": -3.6}, "in_equilibrium_with": ["solid Ba₃TiS₅ from the Materials Project", "solid Ba₂TiNbS₆ from our own calculations"]}, "unpaired_electrons": {"+1": 0, "0": 1, "-1": 2}, "capture_of_a_carrier": {"charge_before": 0, "captures": "hole", "zero_phonon_line_eV": 2.46, "relaxation_energy_eV": 0.53, "mean_phonon_energy_meV": 33, "huang_rhys_factor": null, "classical_barrier_to_nonradiative_capture_eV": null, "emission_peak_if_radiative_eV": 1.94, "emission_width_at_300_K_eV": 0.41}}, "structure": {"cell": {"a": 6.809, "b": 6.763, "c": 8.972, "beta": 109.54}, "sites": [["Ba", "2e", 0.2054, 0.25, 0.0388], ["Ba", "2e", 0.299, 0.25, 0.5794], ["Ti", "2e", 0.791, 0.25, 0.2116], ["S", "2e", 0.5777, 0.25, 0.3582], ["S", "2e", 0.63, 0.25, 0.9462], ["S", "4f", -0.0097, 0.0059, 0.7241]], "relaxed_in": "r²SCAN+rVV10", "starting_structure": "a calculated one from the Alexandria database"}, "ground_state": {"method": "r²SCAN+rVV10", "program": "our DFT code", "energy_above_hull_meV_per_atom": 0, "magnetic_order": "none"}, "notes_on_the_results": {"notes": ["Aligned by the mean electrostatic potential, HSE06's valence-band top lies 0.35 eV below r²SCAN+rVV10's, and its conduction-band bottom 0.33 eV above r²SCAN+rVV10's, whose gap is 2.62 eV with the supercell's settings. Unless it is said below, a deep level stays put while those edges move, so its depth changes by that edge's shift.", "At a charge of +1, it has 4 S at 2.26 to 2.29 Å, where Ti had 4 S at 2.23 to 2.26 Å. At a charge of 0, with one unpaired electron and 82% of the atoms' spin on one Nb, it has 4 S at 2.31 to 2.34 Å, where Ti had 4 S at 2.23 to 2.26 Å. At a charge of −1, with two unpaired electrons and 79% of the atoms' spin on one Nb, it has 4 S at 2.35 to 2.39 Å, where Ti had 4 S at 2.23 to 2.26 Å.", "Where a closed shell's last filled and first empty orbitals lay close in energy and were at least partly localised, our DFT code relaxed it in r²SCAN+rVV10 both without spin and as a triplet. For the charge of −1, where they lay 0.15 eV apart, the triplet was then relaxed in VASP too, and there it lies 0.80 eV lower than the closed shell once the spread carriers have moved with the band edges (0.15 eV lower before), and so takes its place. No state with opposed spins and no net moment was sought.", "At a charge of 0 the defect can capture a hole from the valence-band top, which frees 2.46 eV. The atoms then move, by 3.2 amu^½ Å in mass-weighted distance, and give 0.53 eV to phonons, so the emission peaks at 1.94 eV. Of that relaxation, 0.19 eV is the correction for the cell's size, mostly for the ions' polarisation beyond it. The motion and its forces are only those within the cell. By the forces that set off that motion, the phonons' mean energy is 33 meV. That makes the band 0.31 eV wide at half its height in the cold, and 0.41 eV at 300 K. The classical barrier to capture and the Huang–Rhys factor are too sensitive to the small forces that were left on the initial structure to be given. Any error in HSE06's gap passes into these energies. Stiff modes rule the phonons' mean energy, so a Huang–Rhys factor made from it would be a lower bound. This isn't the light of a transition within Nb's own d or f shells, which wasn't calculated. The hole is taken from its band's edge, though by this method it first traps itself in this crystal, by perhaps 0.19 eV, which would lower the zero-phonon line by as much. In our tests in GaN, this method's emission peaks were 0.15 to 0.9 eV too low.", "Where Nb has a partly filled d or f shell, its levels are less sure, since r²SCAN misplaces such a shell. At a charge of −1 the extra electrons spread widely from each of the search's usual starting structures that settled in PBEsol, whose conduction band lies too low. So four distorted starting structures were relaxed again at a k-point where that band lies 0.10 eV higher. None gave a settled structure with those electrons localised in the gap. The triplet at that charge comes from a separate test. A DX centre isn't ruled out.", "With the Fermi level less than 1.31 eV above the valence-band top its energy is below zero, so it would form until it had pushed the Fermi level back.", "The level (0/−1) lies inside r²SCAN's own conduction band, and would leave the gap if it moved with that edge to HSE06's. By this method, the last electron at a charge of −1 is bound hardly more deeply, if at all, than one that traps itself in the perfect crystal, which gains 0.19 eV with its self-interaction avoided. So it may belong or pass to the host, and that charge may not be stable. Each charge's spin was chosen at a k-point that splits degenerate levels, and in PBEsol unless another came close there or a triplet was run as above, so a higher one may be the true one. Only the nearest neighbours are listed, so longer bonds may be left out. HSE06 often makes so wide a gap too narrow, by a few tenths of an eV or, in the widest, by over 2 eV, so levels may lie further from one edge or both than is given, and one just inside the true gap may be missed. The edges' error also passes into the formation energies of charged states, and of those with a shallow or localised carrier.", "Another form of this crystal is 3 meV per atom lower, so this one may be unstable to a distortion that this supercell can't hold."], "on_the_method": {"known_error": "Twenty donors' levels were 0.15 eV from measured ones on average, but the seven deeper than 0.1 eV were 0.4 off and the worst 1.4; formation energies were 0.5 eV off for Schottky and Frenkel pairs, nearly all in halides, and a like calculation of neutral oxygen vacancies was 0.8 eV off."}}, "run_times": {"this_property": ["Our DFT code, r²SCAN single point, 2 runs (14 atoms): 12 s (24 k-points) and 25 s (96 k-points) on 4 vCPUs (AMD EPYC).", "Our DFT code, r²SCAN single point with band energies, 3 runs (14 atoms, 24 k-points): from 9 s (bands at 50 k-points) to 17 s (bands at 86 k-points) on 16 vCPUs (AMD EPYC), summing to 36 s.", "Our DFT code, r²SCAN single point with band energies (14 atoms, 24 k-points, bands at 10 k-points): 15 s on 4 vCPUs (AMD EPYC).", "Our DFT code, HSE06 single point with band energies (14 atoms, 24 k-points, bands at 3 k-points): 2.7 min on 16 vCPUs (AMD EPYC).", "Our DFT code, r²SCAN single point with band energies (14 atoms, 72 k-points, bands at 4 k-points): 21 s on 4 vCPUs (Intel Xeon).", "Our DFT code, r²SCAN DFPT Γ-point phonons, permittivity and Born charges with their ground state (14 atoms, 40 k-points, further k-points of its own for the field's response): 42 s on 16 vCPUs (AMD EPYC).", "pydefect, finite-size charge corrections, 14 runs: 2 to 4 s each on 4 vCPUs, summing to 34 s.", "Our DFT code, r²SCAN+rVV10 relaxation of a supercell's atoms, to compare its spins, 2 runs (56 atoms, 1 k-point): 42 s (3 steps) and 4.5 min (spin-polarised, 6 steps) on 4 vCPUs (Intel Xeon).", "Its runs, timed or not, include those on the perfect crystal, and any on an element, but not those behind its hull of competing phases."]}}